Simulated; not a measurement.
{"formula": "Hf3TiN", "space_group": "C2/m", "property": "electric field gradients and quadrupole couplings", "method": {"name": "r²SCAN", "program": "dft", "known_error": "In our tests on 74 crystals, 83 quadrupole couplings of various elements lay typically 10% from the measured ones, and within 25% four times in five, though small ones can be far off."}, "notes": ["The gradients are for atoms at rest. Vzz is the tensor's principal value of largest size. A coupling is the size of eQVzz/h, for the isotope's tabulated quadrupole moment Q (Stone, IAEA, INDC(NDS)-0833, 2021). A site's number counts its element's sites in the structure's order.", "Spin–orbit coupling is left out, which can move the gradients at and beside Hf. In our tests it moved some heavy elements' by next to nothing, and Bi's in Bi₂Se₃ by over half."], "caution": "Some of these results are doubtful; see the notes after them.", "values": {"sites": {"Hf1": {"Vzz_1e21_V_per_m2": 21.5, "asymmetry": 0.41, "isotope": "177Hf", "quadrupole_coupling_size_MHz": 1752, "highest_NQR_line_MHz": 369}, "Hf2": {"Vzz_1e21_V_per_m2": -18.9, "asymmetry": 0.69, "isotope": "177Hf", "quadrupole_coupling_size_MHz": 1536, "highest_NQR_line_MHz": 313}, "Ti": {"Vzz_1e21_V_per_m2": 4.29, "asymmetry": 0.77, "isotope": "49Ti", "quadrupole_coupling_size_MHz": 25.6, "highest_NQR_line_MHz": 5.15}, "N": {"Vzz_1e21_V_per_m2": -0.45, "asymmetry": 0.38, "Vzz_axis": "along a (along its bonds to Hf and Ti)", "isotope": "14N", "quadrupole_coupling_size_MHz": 0.224, "highest_NQR_line_MHz": 0.189}}}, "structure": {"cell": {"a": 7.312, "b": 9.829, "c": 5.978, "beta": 124.88}, "sites": [["Hf", "4i", 0.0684, 0, 0.3041], ["Hf", "8j", 0.2487, 0.2266, 0.7511], ["Ti", "4i", 0.4387, 0, 0.1839], ["N", "4i", 0.2558, 0, 0.7565]], "relaxed_in": "r²SCAN", "starting_structure": "a calculated one from the Alexandria database"}, "ground_state": {"method": "r²SCAN", "program": "dft", "energy_above_hull_meV_per_atom": 90, "magnetic_order": "none"}, "notes_on_the_results": {"notes": ["By Löwdin's projections, N's p orbital along the axis of Vzz holds 1.41 electrons, and the two across it 1.40 each on average. These counts move charge from anions to cations, so they compare only between sites with like neighbours, and to about 0.03 electron. In our tests an imbalance of under 0.2 electron followed the gradient poorly.", "At Hf1, Hf2 and Ti, a coarser mesh of k-points may change the gradient by up to a quarter, or by 0.04 × 10²¹ V/m² where it is small."]}, "run_times": {"this_property": ["r²SCAN single point with electric field gradients, 2 runs (10 atoms): 35 s (1,210 k-points) and 73 s (2,304 k-points) on 16 vCPUs (AMD EPYC).", "r²SCAN single point (10 atoms, 500 k-points): 26 s on 16 vCPUs (AMD EPYC).", "Together these used 36 vCPU-minutes."]}}